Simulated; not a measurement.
{"material": "amorphous Tb₀.₆Hf₀.₄O₁.₇ on GaN", "family": "amorphous insulators on GaN and silicon carbide", "design": {"channel": "GaN", "host": "Tb", "guest": "Hf", "share": 0.4, "nitrogen": 0}, "what": "one cell of amorphous Tb₀.₆Hf₀.₄O₁.₇", "formula": "Hf15Tb22O63", "method": "Quenched from the melt with the learned potential PET-MAD, which also gave the vibrations, and relaxed with its cell in r²SCAN (our DFT code). The gap with vibrations is from one snapshot, so its difference from the gap at rest is noisy. A gap is at Γ. It passes over one filled level for every 20 anions, and up to as many empty ones that are spread over fewer than ten atoms. The optical permittivity is from r²SCAN in VASP.", "check_against_measurements": {"summary": "Barriers for holes were compared with 18 photoemission values from three groups, mostly of simple oxides on GaN. A change of insulator within one group's values was 0.63 eV off, against 1.03 eV for predicting no change, but among the metal oxides alone it was hardly better than predicting no change. Barriers for electrons failed the same check (1.6 eV off, no better than no change), and oxynitrides, the interface's own dipole and the other properties are unchecked.", "properties": {"barrier for holes": {"bar": "missed, with an error in a change of 0.63 eV, where 0.5 was allowed and predicting no change gives 1.03", "least_change_taken_as_resolved": "0.65 eV"}}, "failed": {"barrier for electrons": "an error in a change of 1.63 eV, against a bar of 0.50 and 1.60 for predicting no change"}}, "known_limit": "Against 12 measured cases on GaN and SiC, ten of this method's conduction edges were within about 0.8 eV, as often high as low. MgO's was about 3 eV too low, and that of an oxide of Al and Ti 1.5 eV too high. So a change in the barrier for electrons between insulators was no better than predicting none. Where our DFT code holds a lanthanide's 4f shell in the core, it uses pslibrary's PAW files with an added f projector. That projector was set by agreement with VASP, so a repeat in VASP isn't wholly independent.", "caveats": ["The learned potential treated Tb as Y. DFT has Tb with its 4f shell in the core, so the edges leave out any 4f levels.", "By our own rule, a cell is partly crystallised if its cations' strongest Bragg peak is over half a perfect crystal's. Glassy ones have 0.15 to 0.4 of it, and some lie between.", "The hybrid's gaps of these glasses can miss those of real films by about 2 eV either way. Silica's is 9.9 eV against a measured 8.9 (Afanas'ev and Stesmans, 2000), and MgO's barriers on GaN are 2.3 eV for holes and 0.1 for electrons, against a measured 1.2 and 2.8 (Supardan and colleagues, 2019)."], "quench_ps": 13.8, "partly_crystallised": false, "density_g_cm3": 8.507, "optical_permittivity_zz": 4.011, "gap_ev": {"r2scan": 4.295, "hse06": 5.324, "dielectric_dependent_pbe0": 6.069, "dielectric_dependent_pbe0_with_vibrations": 5.909}, "cations": {"Hf": {"anions_around": 6.067, "median_bond_angstrom": 2.081}, "Tb": {"anions_around": 6.818, "median_bond_angstrom": 2.32}}, "largest_force_left_ev_angstrom": 0.057, "structure_from_learned_potential": {"lattice_angstrom": [[11.192, 0.0, 0.0], [0.0, 11.192, 0.0], [0.0, 0.0, 11.192]], "sites_fractional": [["O", 0.3443, 0.1791, 0.2426], ["Hf", 0.4134, 0.0889, 0.0961], ["Tb", 0.7661, 0.9442, 0.0905], ["O", 0.9135, 0.965, 0.2446], ["Hf", 0.2024, 0.2634, 0.34], ["O", 0.1774, 0.4959, 0.6916], ["O", 0.1586, 0.4602, 0.9496], ["Hf", 0.8307, 0.1573, 0.5426], ["O", 0.9318, 0.6866, 0.7285], ["Tb", 0.8167, 0.5958, 0.881], ["Tb", 0.5224, 0.8471, 0.8811], ["O", 0.4218, 0.7328, 0.747], ["O", 0.3241, 0.2133, 0.9781], ["O", 0.2031, 0.8803, 0.4429], ["O", 0.0528, 0.5944, 0.3094], ["Tb", 0.3074, 0.5926, 0.8885], ["O", 0.509, 0.5771, 0.5335], ["O", 0.8836, 0.4211, 0.8385], ["Tb", 0.0373, 0.8022, 0.859], ["O", 0.6826, 0.1683, 0.6516], ["O", 0.4703, 0.8517, 0.4854], ["Hf", 0.3029, 0.7927, 0.1103], ["O", 0.7191, 0.8528, 0.3995], ["O", 0.9388, 0.9473, 0.9781], ["O", 0.1954, 0.3832, 0.1997], ["O", 0.6537, 0.296, 0.8624], ["O", 0.5407, 0.0704, 0.4532], ["O", 0.4261, 0.4824, 0.0333], ["O", 0.3815, 0.9716, 0.9502], ["Tb", 0.4759, 0.3332, 0.9224], ["Tb", 0.0613, 0.3673, 0.7872], ["Tb", 0.5635, 0.7666, 0.3106], ["O", 0.9413, 0.2252, 0.6707], ["O", 0.5199, 0.9989, 0.2139], ["O", 0.1661, 0.1992, 0.758], ["O", 0.955, 0.7611, 0.4947], ["Tb", 0.1574, 0.2751, 0.0509], ["O", 0.6627, 0.782, 0.1371], ["Tb", 0.6121, 0.1705, 0.2712], ["O", 0.2774, 0.969, 0.1602], ["O", 0.441, 0.4904, 0.772], ["O", 0.5055, 0.3474, 0.5635], ["O", 0.5328, 0.5855, 0.2602], ["Tb", 0.4518, 0.1677, 0.5905], ["Hf", 0.9192, 0.1783, 0.2672], ["O", 0.0282, 0.2871, 0.3972], ["Tb", 0.3582, 0.9879, 0.3553], ["Tb", 0.8045, 0.3064, 0.0123], ["Hf", 0.8885, 0.9099, 0.4183], ["O", 0.2667, 0.6221, 0.1931], ["Tb", 0.1223, 0.0804, 0.5948], ["Tb", 0.3856, 0.4576, 0.2288], ["O", 0.7999, 0.9801, 0.5675], ["Hf", 0.6382, 0.1108, 0.8211], ["O", 0.2987, 0.3974, 0.4085], ["O", 0.1895, 0.7295, 0.9783], ["Tb", 0.0788, 0.9725, 0.1284], ["Tb", 0.7627, 0.3503, 0.7076], ["O", 0.6367, 0.9849, 0.9508], ["O", 0.5641, 0.971, 0.7164], ["O", 0.98, 0.064, 0.4588], ["O", 0.2707, 0.1479, 0.4744], ["Tb", 0.3454, 0.4752, 0.576], ["Hf", 0.5589, 0.6208, 0.7064], ["O", 0.9502, 0.677, 0.9892], ["O", 0.7775, 0.1416, 0.373], ["Hf", 0.9808, 0.0888, 0.8614], ["O", 0.892, 0.3443, 0.2047], ["Tb", 0.3131, 0.8209, 0.6066], ["Hf", 0.6231, 0.9247, 0.5523], ["O", 0.1438, 0.0563, 0.9546], ["Hf", 0.289, 0.0875, 0.8409], ["Hf", 0.0839, 0.6319, 0.6191], ["Hf", 0.6167, 0.4428, 0.4496], ["O", 0.2322, 0.645, 0.5085], ["O", 0.3628, 0.7934, 0.2851], ["O", 0.0908, 0.1539, 0.2056], ["O", 0.0321, 0.9733, 0.7373], ["Hf", 0.8152, 0.6583, 0.5694], ["O", 0.1198, 0.7956, 0.1932], ["O", 0.7213, 0.5374, 0.6826], ["Tb", 0.9273, 0.4581, 0.3743], ["O", 0.2972, 0.0055, 0.6782], ["O", 0.6696, 0.7564, 0.6239], ["O", 0.9953, 0.2519, 0.951], ["O", 0.632, 0.676, 0.8709], ["Hf", 0.1896, 0.7178, 0.3419], ["O", 0.5597, 0.3534, 0.3121], ["O", 0.43, 0.7241, 0.0075], ["O", 0.7544, 0.5715, 0.4237], ["O", 0.9512, 0.5213, 0.5635], ["Tb", 0.0854, 0.5928, 0.1044], ["O", 0.5427, 0.2135, 0.077], ["O", 0.7325, 0.4882, 0.0255], ["Tb", 0.5904, 0.6079, 0.0704], ["O", 0.784, 0.1425, 0.1403], ["O", 0.7631, 0.3411, 0.5023], ["O", 0.4534, 0.1743, 0.7914], ["O", 0.8088, 0.1299, 0.8693], ["O", 0.1709, 0.7446, 0.7272]]}, "structure_after_r2scan": {"lattice_angstrom": [[11.138, 0.057, -0.223], [0.057, 11.421, 0.403], [-0.223, 0.403, 11.039]], "sites_fractional": [["O", 0.3426, 0.1778, 0.2268], ["Hf", 0.4161, 0.0917, 0.0859], ["Tb", 0.728, 0.9381, 0.1396], ["O", 0.9158, 0.964, 0.2517], ["Hf", 0.2057, 0.2506, 0.3421], ["O", 0.1863, 0.5043, 0.7056], ["O", 0.1516, 0.4577, 0.9516], ["Hf", 0.8254, 0.154, 0.5487], ["O", 0.9327, 0.6809, 0.7321], ["Tb", 0.8134, 0.5853, 0.8842], ["Tb", 0.5266, 0.849, 0.8844], ["O", 0.4244, 0.7447, 0.7416], ["O", 0.3282, 0.2226, 0.9639], ["O", 0.2038, 0.8703, 0.4207], ["O", 0.0606, 0.586, 0.3209], ["Tb", 0.2936, 0.5976, 0.8756], ["O", 0.5051, 0.5945, 0.5181], ["O", 0.8716, 0.4135, 0.8372], ["Tb", 0.0298, 0.7993, 0.8646], ["O", 0.6721, 0.1692, 0.6377], ["O", 0.4657, 0.8571, 0.4909], ["Hf", 0.308, 0.7832, 0.1114], ["O", 0.7144, 0.8789, 0.3779], ["O", 0.9499, 0.9442, 0.9802], ["O", 0.1937, 0.3821, 0.2049], ["O", 0.6468, 0.2884, 0.8551], ["O", 0.5372, 0.0754, 0.4426], ["O", 0.4254, 0.4794, 0.0354], ["O", 0.3968, 0.9882, 0.9398], ["Tb", 0.4752, 0.3432, 0.912], ["Tb", 0.0514, 0.3717, 0.777], ["Tb", 0.5703, 0.7337, 0.3508], ["O", 0.9367, 0.2294, 0.6674], ["O", 0.5379, 0.0058, 0.2035], ["O", 0.1758, 0.2233, 0.7373], ["O", 0.9551, 0.7572, 0.4995], ["Tb", 0.1626, 0.2714, 0.0497], ["O", 0.6422, 0.7661, 0.1572], ["Tb", 0.6109, 0.177, 0.2655], ["O", 0.2901, 0.9601, 0.1501], ["O", 0.4432, 0.5063, 0.7669], ["O", 0.5394, 0.3774, 0.5866], ["O", 0.5442, 0.554, 0.2761], ["Tb", 0.4582, 0.2089, 0.5487], ["Hf", 0.9196, 0.1732, 0.2709], ["O", 0.0479, 0.2788, 0.4193], ["Tb", 0.3638, 0.9786, 0.3469], ["Tb", 0.8022, 0.2977, 0.0032], ["Hf", 0.8863, 0.9113, 0.4264], ["O", 0.2758, 0.6122, 0.2042], ["Tb", 0.1145, 0.1078, 0.5929], ["Tb", 0.3862, 0.4395, 0.2276], ["O", 0.7963, 0.978, 0.5693], ["Hf", 0.6306, 0.1094, 0.8161], ["O", 0.316, 0.3596, 0.4394], ["O", 0.1882, 0.7192, 0.9818], ["Tb", 0.082, 0.9721, 0.1336], ["Tb", 0.7468, 0.3525, 0.6965], ["O", 0.6441, 0.9839, 0.957], ["O", 0.5716, 0.9668, 0.7163], ["O", 0.9702, 0.0663, 0.4564], ["O", 0.2748, 0.1222, 0.4641], ["Tb", 0.3476, 0.4835, 0.582], ["Hf", 0.5572, 0.6372, 0.6992], ["O", 0.9487, 0.6649, 0.9938], ["O", 0.7759, 0.168, 0.3762], ["Hf", 0.9762, 0.0852, 0.865], ["O", 0.9048, 0.3419, 0.2099], ["Tb", 0.2988, 0.836, 0.6072], ["Hf", 0.6172, 0.9368, 0.5485], ["O", 0.1515, 0.0685, 0.9532], ["Hf", 0.2905, 0.1015, 0.8279], ["Hf", 0.0834, 0.6363, 0.6233], ["Hf", 0.6156, 0.4551, 0.4387], ["O", 0.2343, 0.6471, 0.5186], ["O", 0.3772, 0.7799, 0.2868], ["O", 0.0939, 0.1504, 0.2158], ["O", 0.0224, 0.9866, 0.7349], ["Hf", 0.8161, 0.652, 0.5737], ["O", 0.1279, 0.7896, 0.1854], ["O", 0.7175, 0.5448, 0.6879], ["Tb", 0.9351, 0.4446, 0.3863], ["O", 0.269, 0.001, 0.6885], ["O", 0.6716, 0.7584, 0.5992], ["O", 0.9961, 0.2458, 0.9477], ["O", 0.6345, 0.6807, 0.8676], ["Hf", 0.1965, 0.7092, 0.3411], ["O", 0.5383, 0.3296, 0.3454], ["O", 0.4263, 0.7207, 0.0027], ["O", 0.7496, 0.5891, 0.4206], ["O", 0.9569, 0.5135, 0.5806], ["Tb", 0.0924, 0.5758, 0.1106], ["O", 0.5435, 0.2205, 0.0719], ["O", 0.7172, 0.4738, 0.0223], ["Tb", 0.5866, 0.6018, 0.0759], ["O", 0.7859, 0.143, 0.1456], ["O", 0.7707, 0.3583, 0.4912], ["O", 0.4486, 0.1831, 0.7625], ["O", 0.8039, 0.1331, 0.857], ["O", 0.1695, 0.7406, 0.7348]]}, "run_times": ["r²SCAN and HSE06 on the channel's crystal in our DFT code (4 atoms): 11 s on 16 vCPUs (Intel Xeon).", "melt, quench and vibrations of the glass with PET-MAD, 6 runs (100 atoms): 2,439 to 3,209 s each on 4 vCPUs (AMD EPYC).", "r²SCAN relaxation of the glass in our DFT code, 6 runs (100 atoms): 208 to 530 s each on 16 vCPUs (AMD EPYC, Intel Xeon).", "levels of the glass in our DFT code, once with HSE06 and twice with dielectric-dependent PBE0, 6 runs (100 atoms): 342 to 630 s each on 16 vCPUs (AMD EPYC).", "melt and quench of the insulator on the channel with PET-MAD, 10 runs (285 atoms): 802 to 1,976 s each on 16 vCPUs (AMD EPYC, Intel Xeon).", "r²SCAN relaxation of the stack in our DFT code, 10 runs (375 atoms): 409 to 925 s each on 16 vCPUs (AMD EPYC, Intel Xeon)."]}